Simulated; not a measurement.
{"material": "amorphous Hf₀.₅Ti₀.₅O₁.₄₅N₀.₃₆ on Si", "family": "amorphous insulators on silicon, germanium and other cubic channels", "design": {"channel": "Si", "host": "Hf", "guest": "Ti", "share": 0.5, "nitrogen": 0.2}, "what": "one cell of amorphous Hf₀.₅Ti₀.₅O₁.₄₅N₀.₃₆", "formula": "Hf19Ti19N14O55", "method": "Quenched from the melt with the learned potential PET-MAD, which also gave the vibrations, and relaxed with its cell in r²SCAN (our DFT code). The gap with vibrations is from one snapshot, so its difference from the gap at rest is noisy. A gap is at Γ. It passes over one filled level for every 20 anions, and up to as many empty ones that are spread over fewer than ten atoms. The optical permittivity is from r²SCAN in VASP.", "check_against_measurements": {"summary": "This method failed its check, against internal photoemission from one group on 12 channels and photoemission from seven groups on silicon. Between channels, a change in the insulator's conduction edge over the channel's valence edge was 0.68 eV off (root mean square), where 0.5 was allowed and predicting no change gives 0.70. A change of insulator was 0.69 eV off for electrons, against 0.64, and 0.87 for holes, against 0.92. Without silica, both were about twice as far off as predicting no change. Against internal photoemission, the conduction edges of insulators other than silica lay 0.5 eV too low on silicon, on average, and 0.5 eV too high on germanium. Barriers for holes were 0.7 eV too high on average, and Al₂O₃'s and HfO₂'s on silicon 0.9 to 2.3 eV too high. Nine of the alloy channels weren't compared, SiGe among them. The channel's gap, which the barrier for electrons subtracts, is unchecked, as are the density, the permittivity and the bonds.", "properties": {}}, "caveats": ["By our own rule, a cell is partly crystallised if its cations' strongest Bragg peak is over half a perfect crystal's. Glassy ones have 0.15 to 0.4 of it, and some lie between.", "The hybrid's gaps of these glasses can miss those of real films by about 2 eV either way. Silica's is 9.9 eV against a measured 8.9 (Afanas'ev and Stesmans, 2000)."], "quench_ps": 14.7, "partly_crystallised": false, "density_g_cm3": 6.326, "optical_permittivity_zz": 5.096, "gap_ev": {"r2scan": 2.704, "hse06": 3.669, "dielectric_dependent_pbe0": 3.969, "dielectric_dependent_pbe0_with_vibrations": 4.055}, "cations": {"Hf": {"anions_around": 6.263, "median_bond_angstrom": 2.125}, "Ti": {"anions_around": 5.263, "median_bond_angstrom": 1.93}}, "largest_force_left_ev_angstrom": 0.057, "structure_from_learned_potential": {"lattice_angstrom": [[11.209, 0.0, 0.0], [0.0, 11.209, 0.0], [0.0, 0.0, 11.209]], "sites_fractional": [["O", 0.2105, 0.9275, 0.4754], ["O", 0.9285, 0.1019, 0.11], ["O", 0.3313, 0.6619, 0.8758], ["O", 0.6307, 0.9034, 0.9026], ["N", 0.261, 0.3089, 0.4801], ["O", 0.3716, 0.6396, 0.1975], ["Ti", 0.6651, 0.9393, 0.3409], ["Ti", 0.6931, 0.9262, 0.7507], ["Ti", 0.2284, 0.5632, 0.2315], ["O", 0.6172, 0.2273, 0.799], ["Hf", 0.626, 0.4446, 0.5352], ["O", 0.0184, 0.8535, 0.6153], ["N", 0.5144, 0.9003, 0.4197], ["Ti", 0.048, 0.5535, 0.4337], ["Ti", 0.4164, 0.2658, 0.4531], ["O", 0.155, 0.6769, 0.3362], ["Hf", 0.1353, 0.8573, 0.3049], ["O", 0.1509, 0.5762, 0.0965], ["O", 0.8218, 0.6738, 0.1193], ["O", 0.0749, 0.0681, 0.923], ["Hf", 0.9697, 0.1351, 0.7728], ["Hf", 0.3717, 0.0084, 0.4059], ["Hf", 0.7837, 0.6581, 0.2983], ["O", 0.6871, 0.1159, 0.0505], ["N", 0.3514, 0.2105, 0.7735], ["N", 0.9448, 0.2569, 0.3334], ["Hf", 0.8017, 0.3787, 0.2976], ["O", 0.5728, 0.795, 0.7122], ["O", 0.3484, 0.4273, 0.2208], ["N", 0.2788, 0.4225, 0.9536], ["Hf", 0.5082, 0.5189, 0.2711], ["O", 0.8237, 0.3305, 0.1274], ["O", 0.4803, 0.7996, 0.0452], ["O", 0.8307, 0.8924, 0.0478], ["Ti", 0.5082, 0.7496, 0.5299], ["N", 0.1439, 0.0449, 0.6905], ["Hf", 0.4668, 0.7904, 0.2314], ["N", 0.1277, 0.2866, 0.7333], ["O", 0.6141, 0.6555, 0.1911], ["Hf", 0.9655, 0.7479, 0.7657], ["N", 0.7554, 0.8148, 0.3937], ["O", 0.8184, 0.7329, 0.8861], ["O", 0.5369, 0.2868, 0.5842], ["Ti", 0.2089, 0.5757, 0.9378], ["Ti", 0.7356, 0.3293, 0.8017], ["Hf", 0.9082, 0.2503, 0.5231], ["Hf", 0.6386, 0.288, 0.0633], ["O", 0.4304, 0.1573, 0.3301], ["O", 0.1287, 0.4539, 0.3238], ["O", 0.2673, 0.1251, 0.0293], ["Ti", 0.136, 0.2873, 0.3627], ["O", 0.8695, 0.2103, 0.9154], ["Hf", 0.9339, 0.082, 0.2879], ["Ti", 0.0562, 0.0134, 0.5443], ["O", 0.7033, 0.3979, 0.9435], ["O", 0.6036, 0.0318, 0.673], ["O", 0.0486, 0.7216, 0.9303], ["O", 0.0854, 0.283, 0.0519], ["N", 0.3603, 0.7377, 0.6039], ["O", 0.1561, 0.7335, 0.7288], ["O", 0.9101, 0.5948, 0.707], ["O", 0.0276, 0.8015, 0.174], ["Ti", 0.8766, 0.8153, 0.5141], ["Hf", 0.2392, 0.8698, 0.6613], ["O", 0.9253, 0.6717, 0.4519], ["O", 0.2014, 0.2259, 0.2316], ["O", 0.9049, 0.5194, 0.2945], ["O", 0.6249, 0.8864, 0.1937], ["Ti", 0.498, 0.1636, 0.6863], ["O", 0.8388, 0.0088, 0.8234], ["Hf", 0.6753, 0.7684, 0.0297], ["Ti", 0.2647, 0.6074, 0.6684], ["O", 0.6942, 0.4626, 0.7083], ["O", 0.9895, 0.4166, 0.5271], ["Ti", 0.2215, 0.1986, 0.6072], ["O", 0.6225, 0.3797, 0.2178], ["N", 0.7967, 0.8056, 0.6619], ["O", 0.9505, 0.4402, 0.8971], ["O", 0.1044, 0.0212, 0.2217], ["Ti", 0.9355, 0.3304, 0.0085], ["O", 0.3555, 0.4728, 0.6926], ["N", 0.3377, 0.9244, 0.8096], ["Hf", 0.4572, 0.7914, 0.8667], ["O", 0.6887, 0.5254, 0.3752], ["Ti", 0.8154, 0.0488, 0.9932], ["O", 0.6022, 0.6614, 0.8963], ["O", 0.7651, 0.0694, 0.3368], ["O", 0.1561, 0.5718, 0.5508], ["O", 0.909, 0.0786, 0.6018], ["O", 0.4821, 0.4283, 0.4261], ["Ti", 0.2737, 0.3693, 0.794], ["Hf", 0.704, 0.652, 0.7458], ["Ti", 0.9417, 0.7623, 0.0475], ["Hf", 0.2523, 0.0757, 0.8515], ["O", 0.3133, 0.888, 0.2651], ["Hf", 0.0023, 0.4331, 0.7194], ["N", 0.0886, 0.1622, 0.4801], ["O", 0.4847, 0.6717, 0.3841], ["O", 0.4681, 0.2706, 0.0515], ["O", 0.7516, 0.3246, 0.4704], ["O", 0.9821, 0.9319, 0.4003], ["O", 0.1535, 0.5188, 0.7885], ["Hf", 0.3062, 0.3049, 0.093], ["O", 0.6106, 0.6213, 0.581], ["Ti", 0.1093, 0.1196, 0.084], ["N", 0.3787, 0.1168, 0.5573], ["N", 0.8815, 0.2903, 0.7041]]}, "structure_after_r2scan": {"lattice_angstrom": [[10.9, 0.08, 0.156], [0.08, 11.46, -0.018], [0.156, -0.018, 11.301]], "sites_fractional": [["O", 0.213, 0.9281, 0.4778], ["O", 0.9353, 0.1029, 0.1266], ["O", 0.3233, 0.6588, 0.8736], ["O", 0.6193, 0.8981, 0.9054], ["N", 0.259, 0.3048, 0.4791], ["O", 0.3615, 0.6375, 0.2077], ["Ti", 0.6766, 0.9222, 0.3407], ["Ti", 0.6937, 0.9259, 0.7578], ["Ti", 0.2139, 0.561, 0.224], ["O", 0.6029, 0.226, 0.7975], ["Hf", 0.6072, 0.452, 0.5339], ["O", 0.0214, 0.8705, 0.6325], ["N", 0.522, 0.9028, 0.4218], ["Ti", 0.055, 0.556, 0.4413], ["Ti", 0.4206, 0.2597, 0.4481], ["O", 0.1402, 0.6763, 0.3298], ["Hf", 0.1366, 0.8574, 0.3075], ["O", 0.1431, 0.5749, 0.0871], ["O", 0.8286, 0.6815, 0.1151], ["O", 0.0765, 0.066, 0.9287], ["Hf", 0.9685, 0.1434, 0.7776], ["Hf", 0.3752, 0.0085, 0.4034], ["Hf", 0.7544, 0.661, 0.2826], ["O", 0.692, 0.1153, 0.0609], ["N", 0.3455, 0.2068, 0.7637], ["N", 0.9371, 0.2643, 0.3424], ["Hf", 0.8013, 0.3921, 0.3029], ["O", 0.5691, 0.7955, 0.7153], ["O", 0.3405, 0.4275, 0.2065], ["N", 0.2758, 0.4189, 0.9392], ["Hf", 0.4987, 0.5119, 0.2693], ["O", 0.8327, 0.3481, 0.1331], ["O", 0.4738, 0.7974, 0.0465], ["O", 0.8398, 0.8958, 0.0415], ["Ti", 0.5141, 0.7539, 0.5244], ["N", 0.145, 0.0521, 0.689], ["Hf", 0.4639, 0.7813, 0.225], ["N", 0.1198, 0.2858, 0.7288], ["O", 0.6053, 0.6324, 0.1712], ["Hf", 0.9622, 0.7415, 0.7598], ["N", 0.7653, 0.7979, 0.3994], ["O", 0.8107, 0.7407, 0.8809], ["O", 0.5384, 0.2836, 0.576], ["Ti", 0.1987, 0.5693, 0.9264], ["Ti", 0.7104, 0.339, 0.794], ["Hf", 0.9079, 0.2653, 0.5312], ["Hf", 0.6461, 0.2857, 0.0701], ["O", 0.4357, 0.1528, 0.3268], ["O", 0.1199, 0.4526, 0.319], ["O", 0.2764, 0.124, 0.025], ["Ti", 0.1375, 0.2894, 0.3614], ["O", 0.885, 0.2087, 0.9318], ["Hf", 0.9423, 0.0888, 0.3032], ["Ti", 0.0532, 0.0212, 0.5497], ["O", 0.7105, 0.3894, 0.9439], ["O", 0.6047, 0.0288, 0.6771], ["O", 0.0487, 0.7191, 0.9196], ["O", 0.0947, 0.2782, 0.0516], ["N", 0.3622, 0.7395, 0.5979], ["O", 0.1504, 0.7177, 0.7089], ["O", 0.8901, 0.5872, 0.7219], ["O", 0.0479, 0.8122, 0.1617], ["Ti", 0.8858, 0.8149, 0.5192], ["Hf", 0.2283, 0.8633, 0.6571], ["O", 0.9603, 0.6762, 0.5095], ["O", 0.2013, 0.2257, 0.2281], ["O", 0.892, 0.5422, 0.3119], ["O", 0.6441, 0.8478, 0.1997], ["Ti", 0.4996, 0.1622, 0.6796], ["O", 0.833, 0.0187, 0.8304], ["Hf", 0.6771, 0.7637, 0.0181], ["Ti", 0.2753, 0.6016, 0.6552], ["O", 0.6628, 0.4692, 0.7101], ["O", 0.9947, 0.4234, 0.5389], ["Ti", 0.2218, 0.1954, 0.6076], ["O", 0.6189, 0.3693, 0.2256], ["N", 0.798, 0.8096, 0.6638], ["O", 0.9782, 0.4509, 0.9124], ["O", 0.1141, 0.0212, 0.231], ["Ti", 0.9448, 0.3354, 0.0107], ["O", 0.373, 0.4705, 0.6854], ["N", 0.3249, 0.9149, 0.8064], ["Hf", 0.4496, 0.7899, 0.868], ["O", 0.6699, 0.5249, 0.3695], ["Ti", 0.8284, 0.0533, 0.0017], ["O", 0.5959, 0.658, 0.8946], ["O", 0.7694, 0.0535, 0.3401], ["O", 0.1907, 0.5595, 0.5271], ["O", 0.9071, 0.0977, 0.6092], ["O", 0.4652, 0.428, 0.425], ["Ti", 0.278, 0.3689, 0.7817], ["Hf", 0.6968, 0.6521, 0.7416], ["Ti", 0.9523, 0.769, 0.047], ["Hf", 0.2527, 0.0702, 0.8503], ["O", 0.3175, 0.8858, 0.2677], ["Hf", 0.9948, 0.434, 0.731], ["N", 0.0862, 0.1605, 0.47], ["O", 0.4948, 0.677, 0.3776], ["O", 0.4736, 0.2776, 0.0445], ["O", 0.751, 0.3453, 0.4795], ["O", 0.9837, 0.9304, 0.4092], ["O", 0.1603, 0.5144, 0.7693], ["Hf", 0.3028, 0.3067, 0.0815], ["O", 0.6152, 0.6275, 0.575], ["Ti", 0.1176, 0.1164, 0.0909], ["N", 0.3807, 0.1162, 0.5513], ["N", 0.8684, 0.2998, 0.7189]]}, "run_times": ["r²SCAN and HSE06 on the channel's crystal in our DFT code (8 atoms): 26 s on 16 vCPUs (Intel Xeon).", "melt, quench and vibrations of the glass with PET-MAD, 6 runs (107 atoms): 1,925 to 3,617 s each on 4 vCPUs (AMD EPYC).", "r²SCAN relaxation of the glass in our DFT code, 6 runs (107 atoms): 217 to 420 s each on 16 vCPUs (AMD EPYC).", "levels of the glass in our DFT code, once with HSE06 and twice with dielectric-dependent PBE0, 6 runs (107 atoms): 442 to 1,060 s each on 16 vCPUs (AMD EPYC, Intel Xeon).", "melt and quench of the insulator on the channel with PET-MAD, 10 runs (221 atoms): 563 to 1,511 s each on 16 vCPUs (AMD EPYC, Intel Xeon).", "r²SCAN relaxation of the stack in our DFT code, 10 runs (221 atoms): 122 to 383 s each on 16 vCPUs (AMD EPYC, Intel Xeon)."]}